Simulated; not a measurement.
{"formula": "NiZrF6", "space_group": "Fm-3m", "property": "electric field gradients and quadrupole couplings", "method": {"name": "r²SCAN+U (U = 2.4 eV on Ni)", "program": "dft", "known_error": "In our tests on 74 crystals, none a known magnet or with a U, 83 quadrupole couplings lay typically 10% from the measured ones, but small ones can be far off, and in four salts with nearly degenerate d orbitals Fe's Mössbauer splittings were mostly 1.6 to 3 times too large."}, "notes": ["The gradients are for atoms at rest. Vzz is the tensor's principal value of largest size. A coupling is the size of eQVzz/h, for the isotope's tabulated quadrupole moment Q (Stone, IAEA, INDC(NDS)-0833, 2021).", "The gradients are those of the magnetic state, whose order, uneven filling of the orbitals or slight distortion can give a site a gradient or an asymmetry that the structure's symmetry forbids. Where it makes a site's atoms differ, the largest is given. An NQR line leaves out the hyperfine field of that order, which would split it.", "The remaining notes are on the crystal's structure and ground state.", "In our tests on five chlorides and bromides, the gap in r²SCAN with a U was up to 1.5 eV too narrow. We have tested no fluoride, whose gap may be several eV too narrow.", "r²SCAN+U can choose the wrong magnetic order, or give one to a crystal that really has none."], "structure": {"cell": {"a": 8.011}, "sites": [["Ni", "4a", 0, 0, 0], ["Zr", "4b", 0.5, 0.5, 0.5], ["F", "24e", 0.249, 0, 0]], "relaxed_in": "r²SCAN+U (U = 2.4 eV on Ni)", "starting_structure": "a calculated one from the Materials Project"}, "values": {"sites": {"Ni": {"Vzz_1e21_V_per_m2": 0.0}, "Zr": {"Vzz_1e21_V_per_m2": -0.01, "asymmetry": 0.0, "isotope": "91Zr", "quadrupole_coupling_size_MHz": 0.044, "highest_NQR_line_MHz": 0.013}, "F": {"Vzz_1e21_V_per_m2": 8.07, "asymmetry": 0.0, "Vzz_axis": "along ⟨100⟩ (along its bonds to Ni and Zr)"}}}, "ground_state": {"method": "r²SCAN+U", "program": "dft", "energy_above_hull_meV_per_atom": 23, "magnetic_order": "antiferromagnetic"}, "notes_on_the_results": {"notes": ["Among the atoms of F, Vzz lies along 3 different directions.", "By Löwdin's projections, F's p orbital along the axis of Vzz holds 1.81 electrons, and the two across it 1.91 each on average. These counts move charge from anions to cations, so they compare only between sites with like neighbours, and to about 0.03 electron. In our tests an imbalance of under 0.2 electron followed the gradient poorly."]}, "run_times": {"this_property": ["r²SCAN+U single point with electric field gradients (16 atoms, 256 k-points, spin-polarised): 20 s on 16 vCPUs (AMD EPYC).", "r²SCAN+U single point (16 atoms, 256 k-points, spin-polarised): 21 s on 16 vCPUs (AMD EPYC).", "Together these used 11 vCPU-minutes."]}}